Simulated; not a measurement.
{"material": "amorphous Zr₀.₆Y₀.₄O₁.₈ on monolayer MoS₂", "family": "amorphous insulators on monolayer channels", "design": {"channel": "MoS2", "host": "Zr", "guest": "Y", "share": 0.4, "nitrogen": 0}, "what": "one cell of amorphous Zr₀.₆Y₀.₄O₁.₈", "formula": "Y14Zr21O63", "method": "Quenched from the melt with the learned potential PET-MAD, which also gave the vibrations, and relaxed with its cell in r²SCAN (our DFT code). The gap with vibrations is from one snapshot, so its difference from the gap at rest is noisy. A gap is at Γ. It passes over one filled level for every 20 anions, and up to as many empty ones that are spread over fewer than ten atoms. The optical permittivity is from r²SCAN in VASP.", "check_against_measurements": {"summary": "This method failed its check, against 20 barriers for holes by photoemission on MoS₂ and WS₂ of one or more layers. A change of insulator was 1.31 eV off (root mean square), where 0.5 was allowed and predicting no change gives 1.28. The values were 1.0 eV off, and the worst, one each of TiO₂ and ZnO, 2.5 eV. Three changes of channel on silica were 0.95 eV off, against 0.57. Six conduction edges by internal photoemission were from 0.4 eV too low to 1.4 eV too high. These figures are from before hydrogen was tethered to the anions in the melt. The channel's gap, which the barrier for electrons subtracts, is unchecked, as are the density, the permittivity and the bonds.", "properties": {}}, "caveats": ["By our own rule, a cell is partly crystallised if its cations' strongest Bragg peak is over half a perfect crystal's. Glassy ones have 0.15 to 0.4 of it, and some lie between.", "The hybrid's gaps of these glasses can miss those of real films by about 2 eV either way. Silica's is 9.9 eV against a measured 8.9 (Afanas'ev and Stesmans, 2000)."], "quench_ps": 13.8, "partly_crystallised": false, "density_g_cm3": 4.972, "optical_permittivity_zz": 4.046, "gap_ev": {"r2scan": 4.344, "hse06": 5.405, "dielectric_dependent_pbe0": 6.143, "dielectric_dependent_pbe0_with_vibrations": 5.889}, "cations": {"Y": {"anions_around": 6.571, "median_bond_angstrom": 2.301}, "Zr": {"anions_around": 6.238, "median_bond_angstrom": 2.116}}, "largest_force_left_ev_angstrom": 0.02, "structure_from_learned_potential": {"lattice_angstrom": [[11.234, 0.0, 0.0], [0.0, 11.234, 0.0], [0.0, 0.0, 11.234]], "sites_fractional": [["O", 0.9851, 0.882, 0.6731], ["Zr", 0.3891, 0.564, 0.765], ["O", 0.6881, 0.9713, 0.0135], ["O", 0.5614, 0.8628, 0.1712], ["Zr", 0.5131, 0.1073, 0.7256], ["Zr", 0.9598, 0.7654, 0.5254], ["O", 0.9639, 0.1192, 0.5623], ["Zr", 0.7346, 0.2888, 0.5081], ["O", 0.0839, 0.3294, 0.8522], ["O", 0.0571, 0.6357, 0.6497], ["Y", 0.1929, 0.5647, 0.5184], ["O", 0.0516, 0.2884, 0.0791], ["O", 0.2285, 0.6238, 0.8455], ["O", 0.8422, 0.7032, 0.3376], ["O", 0.0684, 0.0176, 0.0143], ["Y", 0.5835, 0.3271, 0.2393], ["Y", 0.54, 0.841, 0.98], ["Zr", 0.3905, 0.0981, 0.416], ["O", 0.5222, 0.0323, 0.3329], ["Zr", 0.9939, 0.6474, 0.2409], ["O", 0.2004, 0.1989, 0.5626], ["O", 0.4292, 0.2664, 0.3708], ["Zr", 0.5517, 0.5313, 0.0267], ["Y", 0.8678, 0.0412, 0.3818], ["O", 0.0915, 0.8081, 0.2211], ["O", 0.1326, 0.1159, 0.792], ["O", 0.3072, 0.4279, 0.6615], ["O", 0.9601, 0.5235, 0.8903], ["O", 0.6048, 0.232, 0.8563], ["Zr", 0.0513, 0.2747, 0.4637], ["O", 0.2525, 0.9011, 0.7353], ["O", 0.7415, 0.1148, 0.5266], ["Y", 0.885, 0.2993, 0.2003], ["O", 0.2581, 0.4638, 0.0082], ["O", 0.4538, 0.6686, 0.9064], ["O", 0.0039, 0.1684, 0.2991], ["O", 0.3217, 0.6705, 0.6418], ["O", 0.5619, 0.2685, 0.6223], ["O", 0.6954, 0.5064, 0.8796], ["Zr", 0.0852, 0.4521, 0.0012], ["Zr", 0.0133, 0.1688, 0.9295], ["Y", 0.4305, 0.264, 0.9785], ["Y", 0.3774, 0.8368, 0.5604], ["O", 0.8469, 0.2009, 0.0245], ["O", 0.4652, 0.402, 0.1134], ["O", 0.8385, 0.6343, 0.5871], ["Zr", 0.6242, 0.3951, 0.763], ["O", 0.3594, 0.2029, 0.786], ["Zr", 0.1453, 0.7557, 0.7469], ["Zr", 0.6296, 0.0372, 0.1951], ["O", 0.365, 0.5426, 0.4063], ["O", 0.4657, 0.0263, 0.5794], ["O", 0.9485, 0.4894, 0.1515], ["O", 0.331, 0.7988, 0.3587], ["O", 0.019, 0.9239, 0.4212], ["O", 0.6309, 0.419, 0.4252], ["O", 0.7764, 0.9405, 0.2453], ["Zr", 0.7277, 0.1136, 0.9216], ["Y", 0.6895, 0.6221, 0.4685], ["O", 0.1594, 0.7904, 0.5309], ["O", 0.2774, 0.1664, 0.0342], ["O", 0.0322, 0.7818, 0.8818], ["Y", 0.448, 0.3986, 0.5134], ["O", 0.2679, 0.9847, 0.4928], ["O", 0.6787, 0.0259, 0.7542], ["O", 0.113, 0.6324, 0.0824], ["O", 0.6971, 0.4472, 0.1184], ["Y", 0.2675, 0.0164, 0.9053], ["Zr", 0.8333, 0.0106, 0.6526], ["O", 0.5696, 0.1756, 0.0965], ["O", 0.7797, 0.3699, 0.6633], ["O", 0.4629, 0.9967, 0.8737], ["O", 0.8839, 0.0981, 0.8221], ["O", 0.4222, 0.6409, 0.1338], ["Zr", 0.1808, 0.8977, 0.3523], ["O", 0.4757, 0.4343, 0.8773], ["Zr", 0.2044, 0.2831, 0.719], ["O", 0.16, 0.3453, 0.3496], ["Zr", 0.0582, 0.839, 0.0405], ["O", 0.6648, 0.692, 0.0381], ["O", 0.073, 0.3954, 0.6023], ["O", 0.5285, 0.7293, 0.4785], ["O", 0.891, 0.741, 0.1057], ["O", 0.8827, 0.3409, 0.4201], ["Zr", 0.4476, 0.6743, 0.3196], ["Y", 0.9317, 0.4974, 0.6991], ["Zr", 0.7268, 0.7708, 0.2002], ["Y", 0.184, 0.2112, 0.2042], ["O", 0.7309, 0.1915, 0.2825], ["Y", 0.125, 0.0121, 0.6163], ["O", 0.0523, 0.6241, 0.4026], ["O", 0.2593, 0.053, 0.2858], ["O", 0.8137, 0.8866, 0.5252], ["O", 0.5387, 0.518, 0.6574], ["Y", 0.8221, 0.5703, 0.0118], ["O", 0.6242, 0.6434, 0.2811], ["Zr", 0.282, 0.6508, 0.0204], ["O", 0.2457, 0.8345, 0.0066]]}, "structure_after_r2scan": {"lattice_angstrom": [[11.452, -0.312, 0.179], [-0.312, 11.003, 0.218], [0.179, 0.218, 11.064]], "sites_fractional": [["O", 0.0104, 0.8448, 0.6736], ["Zr", 0.3869, 0.5608, 0.7624], ["O", 0.697, 0.958, 0.0297], ["O", 0.5536, 0.8609, 0.1878], ["Zr", 0.5198, 0.1106, 0.7123], ["Zr", 0.9801, 0.7478, 0.5212], ["O", 0.9575, 0.1081, 0.573], ["Zr", 0.734, 0.2884, 0.4955], ["O", 0.1052, 0.329, 0.8563], ["O", 0.0706, 0.6201, 0.645], ["Y", 0.1948, 0.5538, 0.4995], ["O", 0.0639, 0.2865, 0.0844], ["O", 0.2182, 0.585, 0.8673], ["O", 0.8535, 0.7189, 0.3425], ["O", 0.0714, 0.0051, 0.0057], ["Y", 0.5761, 0.3085, 0.2392], ["Y", 0.5358, 0.8403, 0.9882], ["Zr", 0.3654, 0.1239, 0.4185], ["O", 0.5066, 0.0996, 0.3099], ["Zr", 0.9835, 0.6335, 0.2466], ["O", 0.208, 0.1976, 0.5475], ["O", 0.3975, 0.3, 0.3605], ["Zr", 0.5415, 0.5234, 0.0239], ["Y", 0.871, 0.0291, 0.3977], ["O", 0.0813, 0.8049, 0.227], ["O", 0.131, 0.1145, 0.7881], ["O", 0.3153, 0.4289, 0.6476], ["O", 0.9439, 0.4944, 0.8848], ["O", 0.6186, 0.2329, 0.8403], ["Zr", 0.0576, 0.2695, 0.4549], ["O", 0.2429, 0.8956, 0.7325], ["O", 0.734, 0.1088, 0.5457], ["Y", 0.8982, 0.2852, 0.206], ["O", 0.2442, 0.4608, 0.0692], ["O", 0.4441, 0.6672, 0.9045], ["O", 0.9986, 0.163, 0.3151], ["O", 0.3086, 0.6766, 0.6582], ["O", 0.5531, 0.2776, 0.6137], ["O", 0.6789, 0.5149, 0.8769], ["Zr", 0.0806, 0.4553, 0.9959], ["Zr", 0.0203, 0.1651, 0.9375], ["Y", 0.4512, 0.233, 0.9647], ["Y", 0.3625, 0.8415, 0.5519], ["O", 0.8572, 0.1932, 0.029], ["O", 0.4497, 0.3678, 0.1103], ["O", 0.8451, 0.6258, 0.5913], ["Zr", 0.6227, 0.4051, 0.7515], ["O", 0.364, 0.1884, 0.7735], ["Zr", 0.1434, 0.7367, 0.7581], ["Zr", 0.6315, 0.0367, 0.207], ["O", 0.3728, 0.5746, 0.4062], ["O", 0.4549, 0.0334, 0.5713], ["O", 0.934, 0.4814, 0.1435], ["O", 0.3429, 0.8377, 0.328], ["O", 0.025, 0.9227, 0.4318], ["O", 0.6312, 0.399, 0.4048], ["O", 0.7646, 0.9374, 0.267], ["Zr", 0.727, 0.1124, 0.9311], ["Y", 0.7029, 0.7039, 0.4919], ["O", 0.1732, 0.7644, 0.4816], ["O", 0.2828, 0.168, 0.0266], ["O", 0.0253, 0.7472, 0.8914], ["Y", 0.4611, 0.4253, 0.4976], ["O", 0.2544, 0.984, 0.4894], ["O", 0.6691, 0.0117, 0.7703], ["O", 0.1076, 0.6321, 0.0902], ["O", 0.6731, 0.4538, 0.1151], ["Y", 0.2667, 0.0159, 0.8992], ["Zr", 0.8211, 0.0099, 0.6687], ["O", 0.6054, 0.1695, 0.0788], ["O", 0.7707, 0.3696, 0.6561], ["O", 0.464, 0.0103, 0.8946], ["O", 0.8829, 0.0928, 0.8273], ["O", 0.4299, 0.6393, 0.1349], ["Zr", 0.1826, 0.9094, 0.3377], ["O", 0.4656, 0.4235, 0.8721], ["Zr", 0.2097, 0.2798, 0.7108], ["O", 0.1569, 0.3773, 0.3484], ["Zr", 0.0596, 0.8235, 0.0417], ["O", 0.6587, 0.6943, 0.0377], ["O", 0.0788, 0.3768, 0.6066], ["O", 0.5255, 0.773, 0.4776], ["O", 0.8883, 0.7332, 0.1032], ["O", 0.8918, 0.3387, 0.4257], ["Zr", 0.4631, 0.7148, 0.3128], ["Y", 0.9347, 0.4784, 0.6881], ["Zr", 0.7339, 0.7745, 0.1933], ["Y", 0.2499, 0.2886, 0.1861], ["O", 0.7356, 0.1871, 0.2943], ["Y", 0.1167, 0.0076, 0.6192], ["O", 0.0337, 0.5933, 0.4072], ["O", 0.2501, 0.0923, 0.2874], ["O", 0.8097, 0.8718, 0.5476], ["O", 0.5397, 0.5384, 0.6523], ["Y", 0.8145, 0.5681, 0.0026], ["O", 0.6357, 0.6627, 0.3048], ["Zr", 0.2832, 0.6428, 0.0328], ["O", 0.2439, 0.8253, 0.0003]]}, "run_times": ["r²SCAN and HSE06 on the channel in our DFT code, 2 runs (3 to 12 atoms): 8 to 30 s each on 16 vCPUs (AMD EPYC, Intel Xeon).", "melt, quench and vibrations of the glass with PET-MAD, 6 runs (98 atoms): 1,517 to 1,562 s each on 4 vCPUs (AMD EPYC).", "r²SCAN relaxation of the glass in our DFT code, 6 runs (98 atoms): 111 to 409 s each on 16 vCPUs (AMD EPYC).", "levels of the glass in our DFT code, once with HSE06 and twice with dielectric-dependent PBE0, 6 runs (98 atoms): 197 to 481 s each on 16 vCPUs (AMD EPYC, Intel Xeon).", "melt and quench of the film with PET-MAD, 16 runs (124 atoms): 1,610 to 2,078 s each on 4 vCPUs (AMD EPYC).", "relaxation of the sheet on the film with PET-MAD and D3, 16 runs (160 atoms): 314 to 682 s each on 4 vCPUs (AMD EPYC, Intel Xeon).", "r²SCAN+rVV10 relaxation of the stack in our DFT code, 16 runs (160 atoms): 63 to 151 s each on 16 vCPUs (AMD EPYC, Intel Xeon)."]}